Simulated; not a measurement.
{"formula": "ZrNi3Zn9", "space_group": "C2/m", "property": "optical response and colour of a metal", "method": {"name": "r²SCAN", "program": "dft", "known_error": "In our tests on 21 metals, its reflectance near 633 nm missed the measured one by 4 percentage points in the median, but by 19 to 28 in copper, TiN and AuAl₂, and in an earlier test by 38 in VN."}, "notes": ["The spectrum is that of independent particles, without local fields or spin–orbit coupling. The free electrons' damping isn't calculated, but taken as 0.1 eV. The transitions between bands are smeared by 0.1 eV, and their lifetimes, which would smooth peaks and dips, are left out.", "A reflectance is a flat surface's at normal incidence, and the colour is that of its mirror reflection in daylight. They and ε are means over polarisations. The film is free-standing and has that mean ε, and the sunlight is AM1.5G. The sphere is far smaller than the wavelength, and a value for a range is a mean over photon energy.", "The lowest plasmon is taken as the first energy at which ε₁ rises through zero with an ε₂ under 2, or under 5 if that zero is sharp. The strongest peak of energy loss can lie far higher. Over 8 eV ε₁ often grazes zero, so the plasmon can be many eV wide, and another zero could have counted. Its energy hasn't been tested against measurement."], "structure": {"cell": {"a": 4.912, "b": 11.969, "c": 6.455, "beta": 111.72}, "sites": [["Zr", "2a", 0, 0, 0], ["Ni", "2c", 0, 0, 0.5], ["Ni", "4e", 0.25, 0.25, 0], ["Zn", "2d", 0, 0.5, 0.5], ["Zn", "8j", 0.1088, 0.3904, 0.2123], ["Zn", "8j", 0.1546, 0.1748, 0.3369]], "relaxed_in": "r²SCAN", "starting_structure": "a calculated one from the Alexandria database"}, "values": {"unscreened_plasma_energy_of_free_electrons_eV": 3.68, "least_unscreened_plasma_energy_over_polarisations_eV": 3.48, "polarisation_of_plasmon_and_onset": "in the direction in which the crystal conducts best", "lowest_plasmon_eV": 13.44, "interband_onset_eV": null, "reflectance_percent": {"450 nm": 52, "550 nm": 53, "633 nm": 57, "650 nm": 58}, "permittivity_at_633_nm": {"ε1": -4.2, "ε2": 17}, "interband_ε2": {"0.5 eV": 130, "0.75 eV": 82, "1 eV": 44, "1.25 eV": 26, "1.5 eV": 22, "2 eV": 16, "3 eV": 13, "5 eV": 8.4}, "plasmonic_quality_−ε1/ε2_at_633_nm": 0.25, "colour_CIELAB": {"L*": 78, "a*": 2, "b*": 2, "C*": 3}, "sunlight_absorbed_by_an_opaque_piece_percent": 36, "daylight_through_a_10_nm_film_percent": 26, "width_of_hyperbolic_range_eV": 0.0, "absorption_of_a_small_sphere_in_water_um2_per_um3": {"400 to 700 nm": 17, "700 to 1350 nm": 4.9}, "mean_interband_ε2_from_800_to_2500_nm": 55}, "ground_state": {"method": "r²SCAN", "program": "dft", "energy_above_hull_meV_per_atom": 5, "magnetic_order": "none"}, "notes_on_the_results": {"notes": ["The free electrons' plasma energy is 3.68 eV (4.0 along c, 3.5 along b and 3.5 perpendicular to the bc plane). The plasmon is given for light polarised in the direction in which the crystal conducts best. With the transitions between bands, the lowest plasmon lies at 13.44 eV, where that polarisation's ε₁ rises through zero and ε₂, with the free electrons' part, is 0.95.", "For light polarised in the direction in which the crystal conducts best, the ε₂ of the transitions between bands is already over 1 at 0.3 eV, the lowest energy that is looked at, so no onset is given. A clear window, in which it stays under 1 just above the plasmon, is looked for only where the plasmon lies under 5 eV.", "At 633 nm, by axis, ε is −7.6 + 16i along b, −5.4 + 16i nearly perpendicular to the ab plane and 0.51 + 19i at 7° from a. Depending on the polarisation, the reflectance runs from 53 to 61%, a contrast of 8 points.", "The absorption of a small sphere of it in water has no strong, clear peak between 0.5 and 5 eV, but rises to 63 μm² per μm³ by 5 eV. The sphere's plasmon needs ε₁ near −3.5 and a small ε₂.", "From 2.92 eV to 3.50 eV, ε₁ is negative for one polarisation and positive for another, and that is the widest of several such stretches. But to count as hyperbolic it has to be larger in size than ε₂ in both, and no such range is 0.05 eV wide. Within that stretch it comes nearest at 3.12 eV, where ε is −5.3 + 13i at 3° from a and 0.78 + 14i nearly perpendicular to the ab plane."]}, "run_times": {"this_property": ["r²SCAN single point with independent-particle optics (13 atoms, 375 k-points, 165 bands, k·p interpolation between the k-points): 84 s on 16 vCPUs (AMD EPYC)."]}}